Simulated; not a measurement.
{"formula": "SrTe", "space_group": "Fm-3m", "property": "pair of antisites", "of": {"defect": "Sr and Te on each other's sites", "ends_as": "another defect, in which an exchanged atom lies far from the site that it was given", "charge": 0}, "method": {"name": "r²SCAN+rVV10 supercell, relaxed in a fixed cell", "program": "dft", "known_error": "It wasn't checked against measurement; in our tests larger cells changed it by up to 0.52 eV, and may change it by more where the two atoms aren't neighbours or leave their sites."}, "notes": ["Two nearby atoms of unlike elements, from among Sr and Te, were exchanged in a supercell of 64 atoms that repeats every 13.3 Å, and all atoms were relaxed in the fixed cell.", "Only the neutral defect was calculated, though in a crystal with a gap a charged one may cost less.", "The values leave out spin–orbit coupling.", "The remaining notes are on the crystal's structure and ground state.", "The gap in r²SCAN+rVV10 is typically 20 to 30% too narrow, by our tests.", "With spin–orbit coupling a gap in r²SCAN+rVV10 is usually too narrow, so it needn't be nearer the real one than the gap without."], "values": {"energy_to_exchange_two_nearby_atoms_eV": 10.28}, "structure": {"cell": {"a": 6.666}, "sites": [["Sr", "4a", 0, 0, 0], ["Te", "4b", 0.5, 0.5, 0.5]], "relaxed_in": "r²SCAN+rVV10", "starting_structure": "a calculated one from the Materials Project"}, "ground_state": {"method": "r²SCAN+rVV10", "program": "dft", "energy_above_hull_meV_per_atom": 0, "magnetic_order": "none"}, "notes_on_the_results": {"notes": ["The cheapest pair that stays exchanged is Sr–Te (5.77 Å), whose exchange takes 10.28 eV.", "The exchanged Te ends 1.7 Å and the exchanged Sr ends 1.7 Å from the site that it was given, so the energy is that of what the swap turns into, and not of a plain pair of antisites. The distances that shorten by 0.4 Å or more, to under 3.6 Å, are 2 Sr–Te from 4.71 to 3.13 Å and 2 Sr–Te from 4.71 to 3.26 Å. In all, 1 Te and 4 Sr move by 0.6 to 1.7 Å.", "The crystal's gap in r²SCAN+rVV10 is 2.08 eV, and the swap leaves 4.0 electrons in it, about 0.6 eV above the valence band, and 2.0 electrons in it, about 1.1 eV above the valence band.", "A learned potential (PET-OMat) gave DFT its first guess. It also pushed the atoms around this pair to look for other minima, and the lowest that it reached in that way led DFT to the form that counts. Sr–Te (3.33 Å) doesn't count, since on relaxing one of the two atoms goes back to its own site."]}, "run_times": {"this_property": ["The learned potential PET-OMat, relaxations of a supercell with an antisite pair, 2 runs (64 atoms, 1 defect position): 24 to 73 s each on 16 vCPUs.", "r²SCAN+rVV10 relaxation in a fixed cell, 7 runs (64 atoms, 4 k-points): from 52 s (6 steps) to 3.1 min (spin-polarised, 4 steps) on 16 vCPUs (AMD EPYC), summing to 12 min.", "r²SCAN+rVV10 single point, 9 runs (64 atoms, spin-polarised): from 38 s to 3.9 min (both of those: 4 k-points) on 16 vCPUs (AMD EPYC), summing to 15 min.", "r²SCAN+rVV10 single point, 2 runs (2 atoms): 4 s (256 k-points) and 4 s (128 k-points) on 4 vCPUs (AMD EPYC).", "Together these used 7.5 vCPU-hours.", "Its runs, timed or not, include those on the perfect crystal."]}}